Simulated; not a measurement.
{"series": "The resistance of grain boundaries in Au (fcc): symmetric tilt about [11-2]", "what_changes": "the tilt angle, which is 0° on (1-10). A member keeps its usual name, which may be another description of the same boundary.", "about": "These values are gathered from the members' own records, and the series may have further members that aren't given here. A pair of members is compared in the methods that have both. The methods disagree on it if two put it in opposite orders, each by more than any stated margin, and it's otherwise too close to tell if one is within that margin. Signs are counted likewise. A percentage is null where the mean size is within the margin. Agreement between methods doesn't show that they're right.", "quantities": [{"quantity": "the specific resistance at 300 K, in fΩ m²", "methods_and_checks": ["Landauer transmission from plane-wave DFT, in r²SCAN, PBEsol, LAK (the meta-GGA of Lebeda, Aschebrock and Kümmel) and PBEsol+SOC (with spin–orbit coupling), across one flat, ordered boundary that r²SCAN relaxed from potentials' proposals. The resistance leaves out the perfect crystals' ballistic one. This method missed its lab check. As a share of what measured polycrystals show for each boundary crossed, which is itself uncertain by up to twofold, the median resistance of clean coincidence boundaries was about 90% in Al, 20% in Cu and 20% in Ni. Against less certain measurements it was about 50% in Au and 80% in Mo. Aluminium's coherent twin resisted 9 times as much as in its one measurement, in each of two programs. Earlier studies by this method missed too, as real boundaries in bulk metals resisted more than the calculated ones."], "members": [{"member": "Σ75 (7-51)[11-2] symmetric tilt boundary, at 23.1°", "note": "Its disturbed atoms lie in separate layers, or spread over more than 9 Å, so it may include a fault beside the named boundary, and its values are those of the whole. Few or none of the search's random starts led straight to this form, so a lower one may well exist. The bicrystal in which it was searched was distorted even in its grains' middles, so thicker grains may have another form. Most of that bicrystal's atoms fit neither grain, so this is a wide layer, whose form may depend on the cell. An atom moved by 0.3 Å in the last relaxation, so this form differs from the bicrystal's.", "r²SCAN": 0.0734, "PBEsol": 0.0852, "LAK": 0.064, "PBEsol+SOC": 0.0986}, {"member": "Σ21 (4-21)[11-2] symmetric tilt boundary, at 44.4°", "r²SCAN": 0.25, "PBEsol": 0.263, "LAK": 0.237, "PBEsol+SOC": 0.292}, {"member": "Σ11 (113)[1-10] symmetric tilt boundary, at 63.0°", "r²SCAN": 0.0673, "PBEsol": 0.0727, "LAK": 0.0627, "PBEsol+SOC": 0.0829}, {"member": "Σ15 (5-12)[11-2] symmetric tilt boundary, at 78.5°", "r²SCAN": 0.215, "PBEsol": 0.229, "LAK": 0.202, "PBEsol+SOC": 0.255}, {"member": "Σ59 (7-13)[11-2] symmetric tilt boundary, at 85.1°", "note": "Few or none of the search's random starts led straight to this form, so a lower one may well exist.", "r²SCAN": 0.238, "PBEsol": 0.257, "LAK": 0.22, "PBEsol+SOC": 0.289}, {"member": "Σ5 (210)[001] symmetric tilt boundary, at 101.5°", "r²SCAN": 0.259, "PBEsol": 0.28, "LAK": 0.24, "PBEsol+SOC": 0.316}, {"member": "Σ35 (513)[11-2] symmetric tilt boundary, at 122.9°", "r²SCAN": 0.193, "PBEsol": 0.198, "LAK": 0.189, "PBEsol+SOC": 0.218}, {"member": "Σ7 (321)[-111] symmetric tilt boundary, at 135.6°", "r²SCAN": 0.258, "PBEsol": 0.286, "LAK": 0.234, "PBEsol+SOC": 0.323}, {"member": "Σ83 (735)[11-2] symmetric tilt boundary, at 143.8°", "r²SCAN": 0.299, "PBEsol": 0.321, "LAK": 0.28, "PBEsol+SOC": 0.354}, {"member": "Σ29 (423)[11-2] symmetric tilt boundary, at 149.6°", "r²SCAN": 0.309, "PBEsol": 0.328, "LAK": 0.289, "PBEsol+SOC": 0.363}, {"member": "Σ3 (111)[1-10] symmetric tilt boundary, at 180.0°", "r²SCAN": 0.0324, "PBEsol": 0.0403, "LAK": 0.0278, "PBEsol+SOC": 0.0536}], "agreement": {"margin": 0.02, "all methods": {"on_each_member's_sign": {"agree": 11, "disagree": 0}, "on_each_pair's_order": {"agree": 45, "disagree": 0, "too_close_to_tell": 10}}, "PBEsol against r²SCAN": {"on_each_member's_sign": {"agree": 11, "disagree": 0}, "on_each_pair's_order": {"agree": 48, "disagree": 0, "too_close_to_tell": 7}, "mean_difference": 0.0151, "mean_absolute_difference_as_percent_of_the_mean_size": 7.6, "mean_absolute_difference_in_changes_between_members_as_percent_of_their_mean_size": 8.0}, "LAK against r²SCAN": {"on_each_member's_sign": {"agree": 11, "disagree": 0}, "on_each_pair's_order": {"agree": 45, "disagree": 0, "too_close_to_tell": 10}, "mean_difference": -0.0135, "mean_absolute_difference_as_percent_of_the_mean_size": 6.8, "mean_absolute_difference_in_changes_between_members_as_percent_of_their_mean_size": 7.6}, "PBEsol+SOC against r²SCAN": {"on_each_member's_sign": {"agree": 11, "disagree": 0}, "on_each_pair's_order": {"agree": 48, "disagree": 0, "too_close_to_tell": 7}, "mean_difference": 0.041, "mean_absolute_difference_as_percent_of_the_mean_size": 20.6, "mean_absolute_difference_in_changes_between_members_as_percent_of_their_mean_size": 18.1}}}]}